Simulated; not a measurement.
{"property": "XPS core-level shifts at a defect", "host": "zinc-blende InP", "formula": "InP", "space_group": "F-43m", "defect": "Cd on a site of In next to Si on a site of In", "symbol": "Cd_In–Si_In(0)", "charge": 0, "series": ["Core-level shifts of Cd in zinc-blende InP", "Core-level shifts of Si in zinc-blende InP", "Core-level shifts of the host's atoms around a guest on a site of In next to Si on a site of In in zinc-blende InP"], "method": "Every value is calculated by DFT, and not measured, in the plane-wave PAW program VASP 6.6.1. The cell has 216 sites, on a lattice from r²SCAN in our DFT code, with one mean-value k-point, a cutoff of 320 eV and the PAW files Cd, In, P_GW and Si_GW. The start is the lowest state of this charge in an earlier search of many sites, shapes and spins, in r²SCAN and HSE06. Its relaxation is in the meta-GGA r²SCAN, as a closed shell. That state's bonds, charges and core levels are used to choose at most three atoms, within 5.5 Å of the defect. On that structure, r²SCAN, the screened hybrid HSE06 and the GGA PBEsol give each one's binding energy as the difference of two total energies (ΔSCF), without and with a whole core hole. Its electron leaves the cell, the valence electrons relax, and the atoms and the other core electrons are held. The hole has no spin, and there is no spin–orbit coupling. Such an energy holds a constant of the PAW file, so only its shift is given, from a reference in the same supercell. Our own code aligns each cell with the perfect one by its far atoms' core levels, and takes out the potential of a charged defect's images, as Kumagai and Oba's point charges (Phys. Rev. B 89, 195205) in the crystal's calculated static permittivity. Bader charges are from critic2, with the smooth valence density summed in the whole density's basins, so they can differ from all-electron ones. The warm-ups start from neutral atoms' density, which in a charged cell draws a harmless warning from VASP's mixer (BRMIX).", "definitions": "A positive shift is to a higher binding energy. It's that between two peaks of one sample, with one Fermi level, in the limit of few defects. A defect that moves the Fermi level also moves all the peaks together, which isn't counted. A charged defect's own potential is counted, with no screening by free carriers or by a nearby defect of the other sign. The initial-state part is from the Kohn–Sham core level in the ground state, and the screening part is the rest, which is negative where the electrons screen the hole better than at the reference. The final state is the one that an SCF with a closed shell reached, and there are no satellites, widths or intensities. Few atoms lie beside a dilute defect, so a shift doesn't show that its peak could be seen. A small v is a vacancy.", "lab_check": "This method missed its lab check, whose mark was a mean miss of 25%. On 36 shifts of a host's atom with one or two known bonds changed, r²SCAN's mean miss was 0.63 eV, or 56% of the measured shifts' mean size (59% in HSE06 and 52% in PBEsol). Of the 34 that were measured at 0.3 eV or more, it gave 33 the right sign and 1 almost no shift, but it gave the smaller shift of Si–H in silicon the wrong sign. All are lines of O, C, Si, Ge or As, so no metal's line was checked, and none was measured at a lone defect in a bulk crystal. They are of the same bond at a surface, at an interface or in a film, where its strain, screening and charge differ. Our shift was too large in 13 of the 14 where our defect was charged (mostly O–H), and too small in 15 of the 22 where it was neutral. On 6 shifts between two forms of a guest, mostly in heavily doped or implanted samples, r²SCAN's mean miss was 2.55 eV (89%), with every sign right. Most of that miss is from two shifts in SiO₂ between forms of opposite charge, which it made about 2.5 times too large.", "known_error": "In our tests in r²SCAN, a cell about twice as large moved 35 shifts at 16 charged defects by a mean 0.02 eV (1.5% of their mean size) and at most 0.08, and 12 shifts at 6 neutral ones by a mean 0.04 eV (6%) and at most 0.15, at a deep defect in silicon. A cutoff of 600 eV with harder PAW files for the light elements moved 20 shifts by a mean 0.01 eV (0.7%). Like atoms' core levels in the perfect cells differ by up to 0.04 eV, and mostly by under 0.01, so a shift of under 0.1 eV means little. Searching 61 defects again, with three times the random moves, found a lower state at 7 of their 183 stable charges (4%).", "notes": ["With one k-point, atoms that should be alike beside a deep defect in silicon can differ in their places and shifts, and the most shifted of them is the one given. This host's narrow gap probably gives it the same error.", "In our tests on a few gas molecules, the frozen core of this PAW file for Si made Si 2p shifts about 10% larger than all-electron ΔSCF's in PySCF with bonds to F or Cl, and about 20% with bonds to O.", "In our tests on a few gas molecules, the frozen core of this PAW file for P made P 2p shifts about 8% larger than all-electron ΔSCF's in PySCF."], "lines": [{"line": "Cd 3d", "atom": "Cd1", "which": "the defect's own Cd", "neighbours_in_r²SCAN": "4 P at 2.54 to 2.61 Å", "Bader_charge_in_r²SCAN_e": 0.61, "against": "the line of Cd_In(-1) in the same crystal", "shift_eV": {"r²SCAN": 0.32, "HSE06": 0.33, "PBEsol": 0.3}, "agreement_between_methods": "The three methods agree on the sign. They span 0.03 eV, or 9% of their mean size.", "parts_in_r²SCAN_eV": {"initial_state": 0.31, "screening": 0.01}, "alignment_and_images_included_in_r²SCAN_eV": 0.16, "reference_sites_in_r²SCAN": [{"neighbours": "4 P at 2.55 Å", "Bader_charge_e": 0.6}]}, {"line": "Si 2p", "atom": "Si2", "which": "the defect's own Si", "neighbours_in_r²SCAN": "4 P at 2.26 to 2.30 Å", "Bader_charge_in_r²SCAN_e": 1.84, "against": "the line of Si_In(+1) in the same crystal", "shift_eV": {"r²SCAN": -0.3, "HSE06": -0.3, "PBEsol": -0.28}, "agreement_between_methods": "The three methods agree on the sign. They span 0.02 eV, or 7% of their mean size.", "parts_in_r²SCAN_eV": {"initial_state": -0.31, "screening": 0.01}, "alignment_and_images_included_in_r²SCAN_eV": -0.19, "reference_sites_in_r²SCAN": [{"neighbours": "4 P at 2.30 Å", "Bader_charge_e": 1.84}]}, {"line": "P 2p", "atom": "P3", "which": "the P whose bonds the defect changes most, or one of several such, which is on or near a site of its own, 2.3 Å from the nearest part of the defect", "neighbours_in_r²SCAN": "1 Si at 2.26 Å, 2 In at 2.60 Å and 1 Cd at 2.61 Å", "Bader_charge_in_r²SCAN_e": -1.03, "against": "the line of P in the perfect crystal", "shift_eV": {"r²SCAN": 0.21, "HSE06": 0.19, "PBEsol": 0.19}, "agreement_between_methods": "The three methods agree on the sign. They span 0.02 eV, or 10% of their mean size.", "parts_in_r²SCAN_eV": {"initial_state": 0.14, "screening": 0.07}, "alignment_and_images_included_in_r²SCAN_eV": -0.03, "reference_sites_in_r²SCAN": [{"neighbours": "4 In at 2.56 Å", "Bader_charge_e": -0.82}]}], "structure_in_r²SCAN": {"shape": "One Cd lies on a 4-fold site of In, with 4 P at 2.54 to 2.61 Å. One Si lies on a 4-fold site of In, with 4 P at 2.26 to 2.30 Å. Those two atoms are 4.12 Å apart.", "largest_force_eV_per_Å": 0.02, "triplet_above_the_closed_shell_at_this_structure_and_k_point_eV": 1.66, "nearest_and_most_shifted_atoms": {"columns": "atom, x, y and z (Å from the defect's middle), Bader charge (e), and initial-state shift (eV; Cd 3d, In 3d, P 2p and Si 2p) from its own site in the perfect crystal, or for one of the defect's own atoms from its reference. The initial-state shifts of In are rough here, with the d shell frozen, which has moved them by up to 0.6 eV, or more than their size", "rows": ["Cd1 -1.458 0.021 1.457 +0.61 +0.31", "Si2 1.458 -0.021 -1.457 +1.84 -0.31", "P3 0.137 -1.301 -0.138 -1.03 +0.14", "P4 2.799 -1.319 -2.799 -1.03 +0.45", "P5 0.133 1.326 -2.772 -1.02 +0.43", "P6 2.773 1.328 -0.132 -1.02 +0.43", "P7 -2.977 1.466 0.029 -0.81 -0.33", "P8 -0.030 1.466 2.977 -0.81 -0.33", "P9 -2.932 -1.451 2.931 -0.81 -0.31", "In10 -1.486 2.903 -1.409 +0.82 +0.06", "In11 1.408 2.903 1.487 +0.82 +0.06", "In12 1.473 -2.882 1.432 +0.82 +0.09", "In13 -1.433 -2.882 -1.475 +0.82 +0.09", "In14 4.370 -2.907 -1.429 +0.82 +0.18", "In15 1.428 -2.907 -4.370 +0.82 +0.18", "In16 4.360 -0.021 1.458 +0.82 +0.16", "In17 4.360 2.910 -1.478 +0.82 +0.19", "In18 1.477 2.910 -4.361 +0.82 +0.18"]}, "references": {"Cd_In(-1)": "One Cd lies on a 4-fold site of In, with 4 P at 2.55 Å.", "Si_In(+1)": "One Si lies on a 4-fold site of In, with 4 P at 2.30 Å."}, "primitive_cell_Å": ["2.9534 -2.9534 0.0000", "-2.9534 0.0000 -2.9533", "2.9534 2.9534 0.0000"], "supercell_matrix": [[-3, -6, -3], [-3, 0, 3], [-3, 0, -3]], "nearest_image_Å": 17.7}, "run_times": ["r²SCAN relaxation in VASP, with core levels and a triplet's single point, 3 runs (216 atoms): 985 to 1,723 s each on 16 vCPUs (AMD EPYC, Intel Xeon).", "r²SCAN relaxation of the perfect cell in VASP, with core levels (216 atoms): 286 s on 16 vCPUs (Intel Xeon).", "r²SCAN single point in VASP, and its Bader charges in critic2, 4 runs (216 atoms): 283 to 454 s each on 16 vCPUs (AMD EPYC, Intel Xeon).", "r²SCAN single points without a core hole and with each, in VASP, from a semilocal warm-up, 4 runs (216 atoms): 690 to 1,722 s each on 16 vCPUs (AMD EPYC, Intel Xeon).", "HSE06 single point without a core hole, in VASP, from a semilocal warm-up, 4 runs (216 atoms): 1,470 to 2,592 s each on 16 vCPUs (AMD EPYC, Intel Xeon).", "HSE06 single point with a core hole, in VASP, from a semilocal warm-up, 6 runs (216 atoms): 1,462 to 2,738 s each on 16 vCPUs (AMD EPYC).", "PBEsol single points without a core hole and with each, in VASP, from a semilocal warm-up, 4 runs (216 atoms): 291 to 798 s each on 16 vCPUs (AMD EPYC, Intel Xeon).", "PBEsol single point without a core hole, in VASP, from a semilocal warm-up (216 atoms): 126 s on 16 vCPUs (Intel Xeon)."]}